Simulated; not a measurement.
{"formula": "C2H8N5O3P", "space_group": "P2_1/c", "property": "orbital make-up of the electronic states", "method": {"name": "r²SCAN+rVV10, with Löwdin's projections of the states", "program": "our DFT code", "known_error": "In our tests on 61 crystals, our DFT code and VASP agreed within 0.05 eV on a centre and 1 point on a share nine times in ten, but another choice of orbitals often changes a share by 10 to 60% of itself, and typically moves a centre by 0.1 eV, or by 0.3 for an early metal's d and 0.7 for a metal's p."}, "notes": ["Our DFT code projects the states on free atoms' orbitals, made orthogonal by Löwdin's method, and our own script averages over energy, so counts and shares are approximate.", "A shell's centre is the mean energy of the middle 80% of its filled states, over all its element's atoms, and its marks are the means around their 10% and 90% points. Its count includes its share of the bonds, so a formally empty shell has one too.", "Energies are from the valence-band top, and states are counted down to −12 eV. A shell may have gaps between its marks, so its centre is a mean and needn't be a level. Weight in a distant band can pull a mark far out, and the centre too.", "The shares of the highest filled and the lowest empty state are means over any states that are degenerate with them. Those within 0.3 eV can differ, since a flatter band nearby can outweigh that state.", "The rest of the states lies in shells that aren't named, such as most elements' outer s, or in no orbital, as between the atoms.", "The remaining notes are on the crystal's structure and ground state.", "In a crystal of molecules, the gap in r²SCAN+rVV10 was typically 35 to 45% narrower than by G₀W₀ in our tests."], "caution": "Some of these results are doubtful; see the notes after them.", "values": {"filled_shells": {"C 2p": {"electrons_per_atom": 1.9, "centre_eV": -7.25, "lower_mark_eV": -11.0, "upper_mark_eV": -3.5}, "H 1s": {"electrons_per_atom": 0.5, "centre_eV": -8.08, "lower_mark_eV": -10.8, "upper_mark_eV": -3.8}, "P 3p": {"electrons_per_atom": 1.5, "centre_eV": -6.78, "lower_mark_eV": -9.8, "upper_mark_eV": -4.5}, "O 2p": {"electrons_per_atom": 5.0, "centre_eV": -4.33, "lower_mark_eV": -8.5, "upper_mark_eV": -2.3}, "N 2p": {"electrons_per_atom": 3.7, "centre_eV": -5.95, "lower_mark_eV": -10.4, "upper_mark_eV": -1.4}}, "shares_within_0.3_eV_of_the_valence_band_top_percent": {"N 2p": 87, "C 2p": 10, "O 2p": 1, "the rest": 2}, "shares_within_0.3_eV_of_the_conduction_band_bottom_percent": {"N 2p": 42, "C 2p": 40, "H 1s": 2, "P 3p": 1, "the rest": 14}, "shares_of_the_highest_filled_state_percent": {"N 2p": 87, "C 2p": 10, "the rest": 2}, "shares_of_the_lowest_empty_state_percent": {"N 2p": 42, "C 2p": 38, "H 1s": 2, "P 3p": 2, "O 2p": 1, "the rest": 16}}, "structure": {"cell": {"a": 8.012, "b": 11.395, "c": 7.605, "beta": 94.99}, "sites": [["C", "4e", 0.0294, 0.0961, 0.2882], ["C", "4e", 0.1653, 0.5079, 0.3842], ["H", "4e", 0.1081, 0.2645, 0.3389], ["H", "4e", 0.1309, 0.569, 0.8783], ["H", "4e", 0.1486, 0.6961, 0.3799], ["H", "4e", 0.22, 0.1529, 0.4596], ["H", "4e", 0.3595, 0.0817, 0.9995], ["H", "4e", 0.3606, 0.5668, 0.5465], ["H", "4e", 0.4518, 0.6089, 0.1886], ["H", "4e", 0.4621, 0.1537, 0.7095], ["P", "4e", 0.4328, 0.6837, 0.0417], ["O", "4e", 0.2545, 0.6817, 0.9603], ["O", "4e", 0.443, 0.1246, 0.5831], ["O", "4e", 0.4979, 0.6955, 0.5973], ["N", "4e", 0.0378, 0.5193, 0.8117], ["N", "4e", 0.0832, 0.0768, 0.7979], ["N", "4e", 0.1001, 0.6159, 0.3353], ["N", "4e", 0.1255, 0.1772, 0.3695], ["N", "4e", 0.293, 0.0063, 0.0097]], "relaxed_in": "r²SCAN+rVV10", "starting_structure": "a measured one from the Crystallography Open Database"}, "ground_state": {"method": "r²SCAN+rVV10", "program": "our DFT code", "energy_above_hull_meV_per_atom": 131, "magnetic_order": "none"}, "notes_on_the_results": {"notes": ["What a shell has below the lowest energy that is counted, as in the 2s bands of N, O and F, is left out, so its count can be short. That limit may run through a band here, so the marks and centres of C 2p, H 1s and N 2p may depend on it."]}, "run_times": {"this_property": ["Our DFT code, r²SCAN+rVV10 single point with density of states (76 atoms, 48 k-points, 280-point k-mesh for the density of states): 4.4 min on 16 vCPUs (Intel Xeon)."]}}